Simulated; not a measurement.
{"formula": "YNiO3", "space_group": "Pnma", "property": "phonon spectrum", "method": {"name": "harmonic phonons by finite displacements in r²SCAN+U", "program": "Our DFT code for the forces and phonopy 4.13 for the interpolation, with our own scripts for the force constants and sums", "known_error": "In our tests of r²SCAN, 11 of 136 crystals with a measured structure had an imaginary mode, and in 7 crystals whose lowest mode was at 20i to 73i cm⁻¹, VASP's lay within 9 cm⁻¹ of it."}, "notes": ["The force constants are from frozen waves at 12 distinct wavevectors, on a superlattice that is at least 11 Å across.", "The k-mesh stands for a supercell 36 Å across, and not the 48 or more that we aim at in a metal, to keep within our limits on one calculation's memory and time.", "The electrons are smeared by 0.15 eV, which weakens any anomaly that comes from the Fermi surface.", "The zone's boundary is listed only where a wave doubles the cell.", "r²SCAN can invent an imaginary mode in a magnetic metal: in our test it gave a stable ferromagnet (hcp Co) a large one, in two programs.", "The k-points can move a metal's low modes far: in our tests a denser mesh raised one by half in one metal, and made a large imaginary one real in another.", "The spectrum is that of this magnetic state, and weak moments that the real metal lacks could hide an instability.", "The dispersion's lines are in the reciprocal axes of the conventional cell, and run from Γ up to the wave that doubles the primitive cell. A point with * is interpolated, which is least sure for the lowest branches, and can make a real mode imaginary.", "A negative frequency is an imaginary one.", "Wavevectors q are in the reciprocal axes of the conventional cell.", "The remaining notes are on the crystal's structure and ground state.", "r²SCAN+U can choose the wrong magnetic order, or give one to a crystal that really has none."], "caution": "Some of these results are doubtful; see the notes after them.", "structure": {"cell": {"a": 5.532, "b": 7.405, "c": 5.182}, "sites": [["Y", "4c", 0.0742, 0.25, 0.4807], ["Ni", "4a", 0, 0, 0], ["O", "4c", 0.4717, 0.25, 0.5997], ["O", "8d", 0.1953, 0.5501, 0.6966]], "relaxed_in": "r²SCAN+U (U = 2.4 eV on Ni)", "starting_structure": "a calculated one from the Materials Project"}, "values": {"has_imaginary_modes": true, "most_imaginary_frequency_cm-1": -232, "most_imaginary_at": "Γ", "highest_frequency_cm-1": 597, "optical_frequencies_at_gamma_cm-1": [-232, 114, 127, 141, 155, 171, 177, 182, 185, 193, 195, 200, 203, 204, 229, 232, 233, 270, 283, 285, 295, 300, 307, 309, 312, 315, 318, 321, 323, 328, 330, 334, 344, 344, 346, 346, 393, 400, 408, 409, 429, 437, 442, 474, 478, 491, 492, 492, 504, 528, 528, 531, 538, 545, 562, 589, 597], "frequencies_at_zone_boundary_cm-1": {"q = (0, 1/2, 0)": [77, 77, 89, 89, 138, 138, 153, 153, 167, 167, 176, 176, 192, 192, 208, 208, 211, 211, 239, 239, 266, 266, 282, 282, 292, 292, 303, 303, 317, 317, 327, 327, 330, 330, 348, 348, 384, 384, 396, 396, 399, 399, 454, 454, 484, 484, 486, 486, 495, 495, 511, 511, 528, 528, 533, 533, 542, 542, 554, 554], "q = (1/2, 0, 1/2)": [97, 97, 120, 120, 132, 132, 139, 139, 159, 159, 190, 190, 192, 192, 214, 214, 220, 220, 239, 239, 240, 240, 264, 264, 270, 270, 284, 284, 297, 297, 321, 321, 363, 363, 367, 367, 387, 387, 388, 388, 422, 422, 426, 426, 436, 436, 457, 457, 469, 469, 527, 527, 538, 538, 541, 541, 548, 548, 595, 595], "q = (1/2, 0, 0)": [101, 101, 112, 112, 143, 143, 158, 158, 162, 162, 171, 171, 181, 181, 229, 229, 241, 241, 249, 249, 266, 266, 291, 291, 294, 294, 309, 309, 341, 341, 345, 345, 356, 356, 359, 359, 410, 410, 422, 422, 446, 446, 450, 450, 461, 461, 470, 470, 486, 486, 495, 495, 499, 499, 520, 520, 541, 541, 594, 594], "q = (0, 0, 1/2)": [103, 103, 105, 105, 120, 120, 153, 153, 156, 156, 186, 186, 200, 200, 227, 227, 231, 231, 262, 262, 266, 266, 280, 280, 303, 303, 307, 307, 333, 333, 339, 339, 343, 343, 394, 394, 402, 402, 428, 428, 432, 432, 437, 437, 446, 446, 482, 482, 483, 483, 486, 486, 502, 502, 543, 543, 549, 549, 593, 593], "q = (1/2, 1/2, 0)": [107, 107, 107, 107, 127, 127, 127, 127, 177, 177, 177, 177, 228, 228, 228, 228, 247, 247, 247, 247, 261, 261, 261, 261, 295, 295, 295, 295, 358, 358, 358, 358, 384, 384, 384, 384, 435, 435, 435, 435, 449, 449, 449, 449, 478, 478, 478, 478, 488, 488, 488, 488, 528, 528, 528, 528, 534, 534, 534, 534], "q = (1/2, 1/2, 1/2)": [108, 108, 108, 108, 126, 126, 126, 126, 167, 167, 167, 167, 210, 210, 210, 210, 223, 223, 223, 223, 265, 265, 265, 265, 274, 274, 274, 274, 297, 297, 297, 297, 373, 373, 373, 373, 393, 393, 393, 393, 435, 435, 435, 435, 460, 460, 460, 460, 516, 516, 516, 516, 537, 537, 537, 537, 547, 547, 547, 547], "q = (0, 1/2, 1/2)": [110, 110, 126, 126, 127, 127, 139, 139, 156, 156, 157, 157, 235, 235, 237, 237, 246, 246, 253, 253, 253, 253, 254, 254, 282, 282, 324, 324, 332, 332, 353, 353, 392, 392, 393, 393, 426, 426, 426, 426, 442, 442, 445, 445, 466, 466, 482, 482, 496, 496, 499, 499, 519, 519, 520, 520, 545, 545, 560, 560]}, "dispersion_cm-1": {"(ζ, 0, 0)": {"ζ = 0": [-232, 0, 0, 0, 114, 127, 141, 155, 171, 177, 182, 185, 193, 195, 200, 203, 204, 229, 232, 233, 270, 283, 285, 295, 300, 307, 309, 312, 315, 318, 321, 323, 328, 330, 335, 343, 344, 346, 346, 393, 400, 408, 409, 429, 437, 442, 474, 478, 491, 491, 492, 504, 528, 528, 531, 538, 545, 562, 589, 597], "ζ = 1/4*": [56, 63, 91, 121, 132, 136, 145, 152, 161, 161, 173, 181, 192, 194, 197, 217, 219, 223, 228, 261, 271, 276, 287, 290, 292, 295, 296, 304, 325, 332, 338, 344, 344, 351, 351, 352, 361, 384, 389, 391, 400, 413, 429, 434, 443, 448, 471, 474, 485, 486, 493, 518, 527, 528, 528, 533, 545, 547, 590, 596], "ζ = 1/2": [101, 101, 112, 112, 143, 143, 158, 158, 162, 162, 171, 171, 181, 181, 229, 229, 241, 241, 249, 249, 266, 266, 291, 291, 294, 294, 309, 309, 341, 341, 345, 345, 356, 356, 359, 359, 410, 410, 422, 422, 446, 446, 450, 450, 461, 461, 470, 470, 486, 486, 495, 495, 499, 499, 520, 520, 541, 541, 594, 594]}, "(0, ζ, 0)": {"ζ = 0": [-232, 0, 0, 0, 114, 127, 141, 155, 171, 177, 182, 185, 193, 195, 200, 203, 204, 229, 232, 233, 270, 283, 285, 295, 300, 307, 309, 312, 315, 318, 321, 323, 328, 330, 335, 343, 344, 346, 346, 393, 400, 408, 409, 429, 437, 442, 474, 478, 491, 491, 492, 504, 528, 528, 531, 538, 545, 562, 589, 597], "ζ = 1/4*": [-119, 42, 46, 78, 104, 125, 136, 152, 171, 176, 178, 181, 194, 197, 200, 203, 218, 223, 226, 249, 251, 282, 282, 283, 291, 304, 305, 308, 315, 316, 321, 328, 334, 335, 337, 345, 368, 373, 387, 395, 398, 405, 422, 438, 454, 462, 468, 483, 490, 491, 497, 508, 521, 526, 530, 540, 543, 559, 582, 583], "ζ = 1/2": [77, 77, 89, 89, 138, 138, 153, 153, 167, 167, 176, 176, 192, 192, 208, 208, 211, 211, 239, 239, 266, 266, 282, 282, 292, 292, 303, 303, 317, 317, 327, 327, 330, 330, 348, 348, 384, 384, 396, 396, 399, 399, 454, 454, 484, 484, 486, 486, 495, 495, 511, 511, 528, 528, 533, 533, 542, 542, 554, 554]}, "(0, 0, ζ)": {"ζ = 0": [-232, 0, 0, 0, 114, 127, 141, 155, 171, 177, 182, 185, 193, 195, 200, 203, 204, 229, 232, 233, 270, 283, 285, 295, 300, 307, 309, 312, 315, 318, 321, 323, 328, 330, 335, 343, 344, 346, 346, 393, 400, 408, 409, 429, 437, 442, 474, 478, 491, 491, 492, 504, 528, 528, 531, 538, 545, 562, 589, 597], "ζ = 1/4": [55, 58, 101, 124, 125, 140, 145, 152, 160, 170, 172, 189, 205, 206, 206, 207, 236, 239, 255, 257, 272, 276, 286, 288, 295, 300, 302, 313, 322, 325, 333, 343, 344, 345, 362, 366, 380, 387, 388, 398, 407, 412, 420, 431, 447, 449, 465, 473, 477, 479, 499, 518, 526, 528, 529, 539, 543, 555, 590, 596], "ζ = 1/2": [103, 103, 105, 105, 120, 120, 153, 153, 156, 156, 186, 186, 200, 200, 227, 227, 231, 231, 262, 262, 266, 266, 280, 280, 303, 303, 307, 307, 333, 333, 339, 339, 343, 343, 394, 394, 402, 402, 428, 428, 432, 432, 437, 437, 446, 446, 482, 482, 483, 483, 486, 486, 502, 502, 543, 543, 549, 549, 593, 593]}}, "density_of_states": {"bin_width_cm-1": 40, "percent_of_modes": [0, 1, 5, 8, 7, 8, 10, 9, 8, 8, 8, 9, 6, 10, 3], "percent_imaginary": 0.1}, "mean_frequency_cm-1": null, "zero_point_energy_meV_per_atom": null, "vibrational_entropy_J_per_K_mol_atoms": null, "isochoric_heat_capacity_J_per_K_mol_atoms": null}, "ground_state": {"method": "r²SCAN+U", "program": "our DFT code", "energy_above_hull_meV_per_atom": 0, "magnetic_order": "ferromagnetic"}, "notes_on_the_results": {"notes": ["The imaginary modes weren't calculated again with more k-points, although too few can make one where the bands are steep.", "There are imaginary modes at 1 of the 12 wavevectors that were calculated. The lowest calculated mode is 232i cm⁻¹ at Γ. It has 100% of its kinetic energy on O. O moves furthest. So the crystal, as calculated, would distort at 0 K, unless zero-point motion prevents it. Heat can make such a structure stable, which harmonic phonons can't show.", "The sums over the modes don't count as values, since they need every mode to be real. With every imaginary mode taken as a real one of the same size, the sums over the zone give a mean frequency of 334 cm⁻¹, a zero-point energy of 62.1 meV per atom, and at 298 K an entropy of 18.7 and a heat capacity of 19.8 J/(K·mol of atoms).", "It's calculated as a metal, without LO–TO splitting, so if the real crystal has a gap, the top of each band of modes may be too low.", "The forces are those of its calculated ferromagnetic order at 0 K.", "The remaining notes are on the crystal's structure and ground state.", "The crystal comes out as a metal with its U, which suits insulators: a U favours moments, and an order of charges or orbitals that would open a gap can be missed."]}, "run_times": {"this_property": ["Our DFT code, r²SCAN+U single point, 115 runs (spin-polarised): from 20 s (20 atoms, 192 k-points) to 4.7 min (80 atoms, 48 k-points) on 16 vCPUs (AMD EPYC), summing to 4.1 h.", "phonopy, phonon spectrum and thermal properties from given force constants (20 atoms): 2 s on 4 vCPUs (AMD EPYC).", "phonopy, phonon density of states from given force constants (20 atoms): 2 s on 4 vCPUs (AMD EPYC).", "phonopy, phonon dispersion from given force constants (20 atoms): 2 s on 4 vCPUs (AMD EPYC).", "Together these used 65 vCPU-hours."]}}